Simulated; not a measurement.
{"formula": "HfO2", "crystal": "monoclinic HfO2", "space_group": "P2_1/c", "property": "how much a point defect lowers the lattice thermal conductivity", "of": {"defect": "Fe between the atoms", "charge": 3, "unpaired_electrons": 3, "masses_amu": {"Fe": 55.8}, "1e20_per_cm3_as_percent_of_the_atoms": 0.11}, "series": ["Defects between the atoms in monoclinic HfO2, at a charge of +3, as scatterers of heat", "Fe between the atoms in monoclinic HfO2, at each charge, as a scatterer of heat", "Fe between the atoms in different crystals, at a charge of +3, as a scatterer of heat"], "method": {"programs": "VASP 6.6.1 for the forces, phono3py 4.13 for three-phonon scattering and the Boltzmann equation, FourPhonon 1.3 for four-phonon scattering, and our own scripts for the sum over the three lowest branches, isotope scattering (by Tamura's formula), relaxations, force constants and T-matrix", "steps": ["The defect's spin and starting structure were taken from a separate search of ours in VASP, among several structures. By that search's energies in r²SCAN, set against HSE06's band edges, this is its stable charge for Fermi levels from 0.4 to 1.98 eV above the valence-band top, in a gap of 5.68 eV.", "It was relaxed in r²SCAN in supercells of 72 and 144 sites, and from r²SCAN's structure in HSE06 and in PBEsol in 72, each at that method's own lattice constants, in a uniform background charge, with its spin held. Its distances and stretching constants are given for the large supercell in r²SCAN, and for the small one in the other two. ", "In each of those, force constants were calculated for the guest and its first neighbours, and for any far-moved or spin-bearing atoms and their neighbours, by moves of ±0.02 Å, with symmetry used for equivalent atoms. In r²SCAN's small supercell that was done for the nearest 17 atoms, out to about the second neighbours, and every method takes the outer ones' part from there. HSE06 and PBEsol take the change from the small supercell to the large one from r²SCAN. Further out, to about 9 Å, the change in the force constants comes from the defect's strain and the pure crystal's third-order constants.", "Each phonon's rate of scattering is the T-matrix's, which holds to all orders for one defect in an endless crystal (after Mingo and others, 2010). It's averaged over the defect's orientations, multiplied by the concentration, and added to the phonon's other rates. A rate that is given for a frequency is a weighted mean over the phonons within about 12% of it, each scaled to it as the fourth power (or within about 20% and as the square, for the pure crystal's). So near a sharp resonance it can be far from the rate at that very frequency. Mass and bonds interfere, so their separate parts don't add up to the whole. A resonance here is a frequency at which one scattering channel's phase shift rises through an odd multiple of π/2, where that channel scatters as strongly as it can. It may be sharp or very broad, and is counted only if the shift goes on by at least 0.1π before it falls back. The shifts are found with the crystal's spectrum smoothed over about 0.2% of its highest frequency, so a resonance that needs a sharper feature of that spectrum, such as a flat band's edge, isn't counted. In 200 tests on coarser grids of frequencies and wavevectors, 96% gave the same result within 3%. In the others the lowest resonance moved by up to 60%, or was found on only one grid.", "The pure crystal was relaxed in each method, at 0 K and with no thermal expansion. HSE06's was relaxed in r²SCAN with the hybrid's change in the forces and stress added, as found in a supercell of 72 atoms.", "Its harmonic force constants come from moving each atom by ±0.02 Å, in r²SCAN in a supercell of 144 atoms. HSE06's and PBEsol's are those, plus the method's own difference from r²SCAN in 72 atoms. Each supercell has one k-point, away from Γ, and a cutoff of 420 eV. The dipoles' long-range part has VASP's Born charges in PBEsol, and the electronic permittivity in r²SCAN from our DFT code. It's multiplied by 1.03 in HSE06 and 0.92 in PBEsol, as fitted to their distant force constants.", "Its third- and fourth-order constants were fitted to the forces in small, randomly shaken supercells, in r²SCAN and in PBEsol. HSE06 has no fit of its own. It takes r²SCAN's, with the third order multiplied by 1.02, the ratio of the two methods' cubic forces in one shaken supercell.", "The conductivity is the lattice's alone, with three-phonon, four-phonon and natural isotope scattering, and is a mean over directions unless one is named. Relaxation times were summed over a mesh of 2,197 wavevectors, except in the three lowest branches, which our own script summed over 6,000 distinct ones that crowd towards Γ. There the three- and four-phonon rates are interpolated, with the three-phonon ones near Γ calculated on meshes two and four times as fine. For longer waves than were calculated, both are taken to fall as the square of the frequency. What the full solution of the Boltzmann equation adds to the relaxation times' result was taken from a mesh of 125 wavevectors, and the tunnelling between branches was added."], "known_error": "This method missed our pass mark against measurements at 300 K. For 11 impurities that give few free carriers, r²SCAN's added thermal resistivity is typically off by a factor of 1.6, either way, where the mark was 1.5. The worst three are off by 2.5 to 3, and the conductivity itself typically by 22%. Of 21 pairs of their samples that differ clearly, 15 are in the right order. A twelfth impurity gave no result. No oxide or interstitial is in that check. It's much worse for dopants that give free carriers. For five in Si, 3C-SiC and GaN, the measured added resistivity is typically four times r²SCAN's, and can be far more, probably because the carriers' own scattering is left out. So these values aren't those of a crystal with that many free carriers. The change in the force constants is cut off beyond the nearest atoms, in every method alike. Against r²SCAN's own forces for a frozen sound wave, on ten dopants, that put the bonds' part of the scattering off by about 10% in the middle of the acoustic band, and by a typical factor of 1.5 (2.7 at worst) at the lowest frequencies tested, either way. Against published calculations of 12 defects, r²SCAN's added resistivity is within 40% for nine. For three shallow dopants it's about two to four times smaller than theirs, which we haven't explained."}, "results": {"r²SCAN": {"mean_conductivity_at_300_K_without_free_carriers_W_per_m_K": {"pure": 13.1, "1e17 per cm³": 13.1, "1e18 per cm³": 13.0, "1e19 per cm³": 12.7, "1e20 per cm³": 10.3, "1e21 per cm³": 5.32}, "defects_per_cm3_that_lower_it_by": {"a tenth": 3.6e+19, "half": 5.6e+20}, "with_1e20_defects_per_cm3": {"fall_at_300_K_percent": 21, "added_thermal_resistivity_at_300_K_m_K_per_kW": 21, "conductivity_at_300_K_with_part_of_the_scattering_W_per_m_K": {"the change of the bonds alone, as if the guest had no mass": 10.4}, "other_conductivities_W_per_m_K": {"along a, at 300 K": {"pure": 13.1, "with_defects": 10.4}, "along b, at 300 K": {"pure": 14.9, "with_defects": 11.5}, "across a and b, at 300 K": {"pure": 11.2, "with_defects": 8.98}, "at 200 K": {"pure": 21.7, "with_defects": 14.8}, "at 400 K": {"pure": 9.51, "with_defects": 8.0}, "at 600 K": {"pure": 6.32, "with_defects": 5.68}, "with boundaries that limit free paths to 20 nm, at 300 K": {"pure": 5.41, "with_defects": 4.47}, "with boundaries that limit free paths to 100 nm, at 300 K": {"pure": 8.42, "with_defects": 6.56}, "with boundaries that limit free paths to 1000 nm, at 300 K": {"pure": 11.4, "with_defects": 8.74}}, "below_which_half_of_the_heat_is_carried_by_relaxation_times_at_300_K": {"frequency_THz": {"pure": 2.3}, "free_path_nm": {"pure": 41}}, "mean_scattering_rates_of_phonons_at_300_K_per_ns": {"1.5 THz": {"by_the_defects": 7.0, "by_their_bonds_alone": 7.0, "in_the_pure_crystal": 40}, "2 THz": {"by_the_defects": 22, "by_their_bonds_alone": 21, "in_the_pure_crystal": 61}, "3 THz": {"by_the_defects": 81, "by_their_bonds_alone": 69, "in_the_pure_crystal": 120}, "4 THz": {"by_the_defects": 110, "by_their_bonds_alone": 100, "in_the_pure_crystal": 180}, "6 THz": {"by_the_defects": 130, "by_their_bonds_alone": 130, "in_the_pure_crystal": 330}, "8 THz": {"by_the_defects": 120, "by_their_bonds_alone": 110, "in_the_pure_crystal": 670}}}, "lowest_resonance": {"frequency_THz": 4.6}, "the_guest's_neighbours": [{"to": "2 O", "distance_Å": 1.81, "stretching_constant_eV_per_Å2": 13.8}, {"to": "2 O", "distance_Å": 1.86, "stretching_constant_eV_per_Å2": 11.9}, {"to": "2 Hf", "distance_Å": 2.56, "stretching_constant_eV_per_Å2": 8.6}, {"to": "2 O", "distance_Å": 2.58, "stretching_constant_eV_per_Å2": -1.1}], "principal_stiffnesses_against_moving_that_atom_alone_eV_per_Å2": {"Fe": [9.5, 36.6, 39.0]}}, "HSE06": {"mean_conductivity_at_300_K_without_free_carriers_W_per_m_K": {"pure": 13.0, "1e17 per cm³": 13.0, "1e18 per cm³": 13.0, "1e19 per cm³": 12.6, "1e20 per cm³": 10.3, "1e21 per cm³": 5.42}, "defects_per_cm3_that_lower_it_by": {"a tenth": 3.7e+19, "half": 5.9e+20}, "with_1e20_defects_per_cm3": {"fall_at_300_K_percent": 21, "added_thermal_resistivity_at_300_K_m_K_per_kW": 20, "conductivity_at_300_K_with_part_of_the_scattering_W_per_m_K": {"the change of the bonds alone, as if the guest had no mass": 10.4}, "other_conductivities_W_per_m_K": {"along a, at 300 K": {"pure": 13.2, "with_defects": 10.5}, "along b, at 300 K": {"pure": 14.6, "with_defects": 11.3}, "across a and b, at 300 K": {"pure": 11.4, "with_defects": 9.14}, "at 200 K": {"pure": 21.7, "with_defects": 14.9}, "at 400 K": {"pure": 9.49, "with_defects": 8.02}, "at 600 K": {"pure": 6.31, "with_defects": 5.69}, "with boundaries that limit free paths to 20 nm, at 300 K": {"pure": 5.4, "with_defects": 4.47}, "with boundaries that limit free paths to 100 nm, at 300 K": {"pure": 8.4, "with_defects": 6.56}, "with boundaries that limit free paths to 1000 nm, at 300 K": {"pure": 11.3, "with_defects": 8.77}}, "below_which_half_of_the_heat_is_carried_by_relaxation_times_at_300_K": {"frequency_THz": {"pure": 2.3}, "free_path_nm": {"pure": 41}}, "mean_scattering_rates_of_phonons_at_300_K_per_ns": {"1.5 THz": {"by_the_defects": 6.4, "by_their_bonds_alone": 6.3, "in_the_pure_crystal": 40}, "2 THz": {"by_the_defects": 20, "by_their_bonds_alone": 20, "in_the_pure_crystal": 61}, "3 THz": {"by_the_defects": 80, "by_their_bonds_alone": 69, "in_the_pure_crystal": 120}, "4 THz": {"by_the_defects": 110, "by_their_bonds_alone": 100, "in_the_pure_crystal": 190}, "6 THz": {"by_the_defects": 130, "by_their_bonds_alone": 130, "in_the_pure_crystal": 330}, "8 THz": {"by_the_defects": 120, "by_their_bonds_alone": 110, "in_the_pure_crystal": 670}}}, "lowest_resonance": {"frequency_THz": 4.6}, "the_guest's_neighbours": [{"to": "2 O", "distance_Å": 1.81, "stretching_constant_eV_per_Å2": 13.5}, {"to": "2 O", "distance_Å": 1.85, "stretching_constant_eV_per_Å2": 12.7}, {"to": "2 Hf", "distance_Å": 2.57, "stretching_constant_eV_per_Å2": 9.2}, {"to": "2 O", "distance_Å": 2.58, "stretching_constant_eV_per_Å2": -1.3}], "principal_stiffnesses_against_moving_that_atom_alone_eV_per_Å2": {"Fe": [9.4, 38.9, 40.4]}}, "PBEsol": {"mean_conductivity_at_300_K_without_free_carriers_W_per_m_K": {"pure": 13.2, "1e17 per cm³": 13.2, "1e18 per cm³": 13.2, "1e19 per cm³": 12.8, "1e20 per cm³": 10.4, "1e21 per cm³": 5.39}, "defects_per_cm3_that_lower_it_by": {"a tenth": 3.5e+19, "half": 5.6e+20}, "with_1e20_defects_per_cm3": {"fall_at_300_K_percent": 22, "added_thermal_resistivity_at_300_K_m_K_per_kW": 21, "conductivity_at_300_K_with_part_of_the_scattering_W_per_m_K": {"the change of the bonds alone, as if the guest had no mass": 10.5}, "other_conductivities_W_per_m_K": {"along a, at 300 K": {"pure": 13.0, "with_defects": 10.3}, "along b, at 300 K": {"pure": 15.4, "with_defects": 11.8}, "across a and b, at 300 K": {"pure": 11.3, "with_defects": 8.94}, "at 200 K": {"pure": 22.2, "with_defects": 15.1}, "at 400 K": {"pure": 9.56, "with_defects": 8.02}, "at 600 K": {"pure": 6.33, "with_defects": 5.67}, "with boundaries that limit free paths to 20 nm, at 300 K": {"pure": 5.37, "with_defects": 4.42}, "with boundaries that limit free paths to 100 nm, at 300 K": {"pure": 8.44, "with_defects": 6.52}, "with boundaries that limit free paths to 1000 nm, at 300 K": {"pure": 11.4, "with_defects": 8.75}}, "below_which_half_of_the_heat_is_carried_by_relaxation_times_at_300_K": {"frequency_THz": {"pure": 2.3}, "free_path_nm": {"pure": 42}}, "mean_scattering_rates_of_phonons_at_300_K_per_ns": {"1.5 THz": {"by_the_defects": 6.9, "by_their_bonds_alone": 6.7, "in_the_pure_crystal": 40}, "2 THz": {"by_the_defects": 22, "by_their_bonds_alone": 21, "in_the_pure_crystal": 60}, "3 THz": {"by_the_defects": 81, "by_their_bonds_alone": 70, "in_the_pure_crystal": 120}, "4 THz": {"by_the_defects": 110, "by_their_bonds_alone": 100, "in_the_pure_crystal": 180}, "6 THz": {"by_the_defects": 120, "by_their_bonds_alone": 120, "in_the_pure_crystal": 320}, "8 THz": {"by_the_defects": 110, "by_their_bonds_alone": 120, "in_the_pure_crystal": 670}}}, "lowest_resonance": {"frequency_THz": 2.9}, "the_guest's_neighbours": [{"to": "2 O", "distance_Å": 1.81, "stretching_constant_eV_per_Å2": 13.6}, {"to": "2 O", "distance_Å": 1.86, "stretching_constant_eV_per_Å2": 11.2}, {"to": "2 Hf", "distance_Å": 2.55, "stretching_constant_eV_per_Å2": 8.4}], "principal_stiffnesses_against_moving_that_atom_alone_eV_per_Å2": {"Fe": [8.5, 34.5, 38.3]}}}, "agreement": "At 300 K, 1e20 of these defects per cm³ lower the mean conductivity by 21% in r²SCAN, 21% in HSE06 and 22% in PBEsol. So the methods agree closely on the added resistivity, whose largest value is 1.03 times the smallest. The lowest resonance is at 4.6 THz in r²SCAN, 4.6 THz in HSE06 and 2.9 THz in PBEsol.", "structure": {"host": {"cell_in_Å": {"r²SCAN": {"a": 5.09, "b": 5.158, "c": 5.266, "β": 99.473}, "HSE06": {"a": 5.091, "b": 5.147, "c": 5.263, "β": 99.523}, "PBEsol": {"a": 5.075, "b": 5.156, "c": 5.243, "β": 99.625}}, "sites_in_r²SCAN": [["Hf", "4e", 0.2237, 0.0417, 0.2922], ["O", "4e", 0.0523, 0.7422, 0.5209], ["O", "4e", 0.4295, 0.1655, 0.6568]], "starting_structure": "a measured one from the Crystallography Open Database"}, "the_guest's_place_in_r²SCAN_as_fractions_of_the_cell": [0.5, 0.0, 0.0], "nearby_atoms_in_r²SCAN_in_Å_from_the_guest_with_x_along_a_and_y_in_the_plane_of_a_and_b": [["Fe", 0.0, 0.0, 0.0], ["O", 0.05, -0.78, 1.63], ["O", -0.05, 0.78, -1.63], ["O", -0.47, 1.61, 0.8], ["O", 0.47, -1.61, -0.8], ["Hf", -1.93, 0.24, 1.67], ["Hf", 1.93, -0.24, -1.67], ["O", -2.27, -1.21, 0.12], ["O", 2.27, 1.21, -0.12], ["Hf", 1.31, -2.47, 1.08], ["Hf", -1.31, 2.47, -1.08], ["O", -2.82, 1.27, -0.06], ["O", 2.82, -1.27, 0.06], ["Hf", 1.28, 2.83, 1.09], ["Hf", -1.28, -2.83, -1.09], ["O", 1.85, 1.33, 2.47], ["O", -1.85, -1.33, -2.47]]}, "notes": {"on all the methods": ["These values are for this defect alone, spread at random, with no clusters or precipitates. The higher concentrations may be far more than the crystal can dissolve.", "A charged defect comes with free carriers or with other defects that balance its charge, and their own scattering is left out, as is any heat that carriers conduct. For a shallow dopant, the free carriers can scatter more than the dopant does.", "The charge's pull on the ions is included only within the supercell. In 16 tests in r²SCAN, carrying it on to 11 Å by Coulomb's law typically raised the added resistivity by about 10% (from −4 to +21%), so it's probably a little low here, unless other charges screen that pull. The rates at the lowest frequencies typically rose by half, and at most nearly threefold, while some others fell. In 56 more tests it moved the lowest resonance by over 10% in about a tenth, and at most by a factor of two.", "Scattering by the defect's spin, or by its hopping between equivalent distortions, is left out.", "Spin–orbit coupling is left out.", "In r²SCAN, the added resistivity at 1e20 per cm³ changes by 0.81% without the finest mesh of wavevectors, by relaxation times, and by 8.3% if the second neighbours' own force constants come from the strain alone.", "One of the pure crystal's shear moduli can be found from its long waves in two ways, which elasticity requires to agree. As speeds of sound, they differ by 9% in r²SCAN, probably from errors in the supercell's most distant force constants. ", "The fit of r²SCAN's third-order constants leaves 9.4% of the cubic forces unexplained, against 3 to 6% in most of our crystals, so the pure crystal's scattering is less sure.", "The pure crystal's own force constants and scattering rates were calculated once beforehand, in 731 core-hours, which the runs below leave out.", "VASP prints its BRMIX warning once in a charged cell's first, rough run, since that starts from neutral atoms' density. That one is harmless."]}, "run_times": ["r²SCAN relaxation in VASP (73 atoms): 1,175 s on 16 vCPUs (AMD EPYC).", "r²SCAN force constants in VASP, 5 runs (73 atoms): 1,029 to 3,636 s each on 16 vCPUs (AMD EPYC, Intel Xeon).", "the change in the force constants, and the supercell's stability, 4 runs: 2 to 3 s each on 4 vCPUs (AMD EPYC).", "r²SCAN relaxation in VASP, 2 runs (145 atoms): 1,754 to 1,973 s each on 32 vCPUs (AMD EPYC, Intel Xeon).", "r²SCAN force constants in VASP, 4 runs (145 atoms): 3,507 to 5,676 s each on 32 vCPUs (AMD EPYC).", "the T-matrix, and the Boltzmann equation in phono3py, 3 runs: 177 to 196 s each on 16 vCPUs (AMD EPYC, Intel Xeon).", "the scattering's phase shifts, for any resonances, 3 runs: 72 to 83 s each on 16 vCPUs (AMD EPYC).", "HSE06 relaxation in VASP, 2 runs (73 atoms): 1,304 to 3,178 s each on 32 vCPUs (AMD EPYC, Intel Xeon).", "HSE06 single point, with the orbitals' phases, in VASP (73 atoms): 1,353 s on 32 vCPUs (Intel Xeon).", "HSE06 force constants in VASP, 4 runs (73 atoms): 4,248 to 6,224 s each on 32 vCPUs (AMD EPYC, Intel Xeon).", "PBEsol relaxation in VASP (73 atoms): 493 s on 16 vCPUs (AMD EPYC).", "PBEsol force constants in VASP (73 atoms): 1,684 s on 16 vCPUs (AMD EPYC)."]}